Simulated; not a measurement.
{"formula": "Na2HgO2", "space_group": "I4/mmm", "property": "relaxed structure and formation energy", "method": {"name": "r²SCAN", "program": "our DFT code", "known_error": "On oxides and halides in our tests, it missed measured formation enthalpies by 0.07 eV per atom and volumes by 1% on average. Its competing phases and elements may have used one too. Put on one zero, their energies agreed within 0.13 meV per atom in nine of ten, but about one magnetic run in fifty ended in another state."}, "notes": ["A learned potential took the relaxation's first steps, and DFT finished it. No distortion of lower symmetry was looked for, except any that an order of spins or orbitals brings, so the crystal may be unstable against one.", "The values with spin–orbit coupling rest on a further run, with no atom moved. All the others leave it out. In our tests on six compounds, our DFT code and VASP differed by 0.01 eV per atom on average in the coupling's effect on the formation energy.", "The hull is built from a list of measured and predicted phases of these elements, in the same method. Most of those were relaxed by a learned potential and then loosely by DFT, which in a few left the potential's cell as it was.", "The formation energy is relative to bcc Na, solid Hg and O₂ molecules.", "The gap in r²SCAN is typically 20 to 30% too narrow, by our tests."], "caution": "Some of these results are doubtful; see the notes after them.", "values": {"formation_energy_eV_per_atom": -1.207, "energy_above_hull_meV_per_atom": 0, "cohesive_energy_eV_per_atom": 2.87, "band_gap_eV": 2.09, "gap_is_direct": false, "least_direct_gap_eV": 2.17, "density_g_per_cm3": 6.06, "volume_Å3_per_atom": 15.26, "magnetic_order": "none", "formation_energy_with_spin_orbit_eV_per_atom": -1.221, "band_gap_with_spin_orbit_eV": 2.0, "least_direct_gap_with_spin_orbit_eV": 2.14, "dimensions_of_bonding": 3, "is_polar": false, "nearest_neighbours_Å": {"Hg–O": 1.98, "Na–O": 2.32}, "neighbours": {"Na": "5 O (1 at 2.32 and 4 at 2.43 Å) [NaO₅ square pyramid]", "Hg": "2 O at 1.98 Å (180° apart)", "O": "1 Hg at 1.98 Å and 5 Na (1 at 2.32 and 4 at 2.43 Å)"}, "shortest_distances_of_other_pairs_Å": {"Na–Na": 3.08, "Na–Hg": 3.36, "Hg–Hg": 3.39}, "lowest_mixture_of_other_formulas": [{"formula": "Na4HgO3", "space_group": "C2/c", "share_of_atoms": 0.533, "formation_energy_eV_per_atom": -1.214, "structure_is_from": "OQMD"}, {"formula": "Na2Hg2O3", "space_group": "P4_32_12", "share_of_atoms": 0.467, "formation_energy_eV_per_atom": -0.892, "structure_is_by_analogy": true}], "energy_above_that_mixture_meV_per_atom": -143}, "measured": ["Measured at an unlisted temperature: a = 3.413 Å and c = 13.300 Å (Naturwissenschaften 49, 419, 1962; COD 1537419). The relaxed volume is 1.5% smaller. In the measured cell, the relaxed fractional coordinates put every atom within 0.03 Å of its measured place.", "Measured: volume 15.58 Å³/atom (diffraction)."], "structure": {"cell": {"a": 3.388, "c": 13.296}, "sites": [["Na", "4e", 0, 0, 0.3229], ["Hg", "2a", 0, 0, 0], ["O", "4e", 0, 0, 0.1487]], "relaxed_in": "r²SCAN", "before_relaxation": {"source": "a measured one from the Crystallography Open Database", "space_group": "I4/mmm", "cell": {"a": 3.413, "c": 13.3}, "sites": [["Na", "4e", 0, 0, 0.325], ["Hg", "2a", 0, 0, 0], ["O", "4e", 0, 0, 0.148]]}}, "notes_on_the_results": {"notes": ["Through its 5 O, Na shares edges with 8 Na, and corners with 4 Na (Na–O–Na 162°). That count leaves out Hg.", "Learned potentials relaxed some other structures of this formula and put them higher, and DFT didn't calculate them, so one may still be lower. The nearest is in space group P2_1/c, and is estimated to lie about 55 meV per atom higher.", "The relaxed crystal is itself among the listed phases, one from the Materials Project, and the Materials Project or the COD lists a sample in its space group.", "No moments survive from a start with parallel spins.", "The band gap is indirect, from the zone-boundary point k = (0, 0, 1) to a point near k = (0.51, 0, 0). The least direct gap lies at a point near k = (0.51, 0, 0). Here k is in the reciprocal axes of the conventional cell."]}, "run_times": {"relaxation_and_ground_state": ["Our DFT code, r²SCAN single point, 3 runs (5 atoms): from 3 s (72 k-points) to 6 s (512 k-points) on 4 vCPUs (AMD EPYC), summing to 15 s.", "Our DFT code, r²SCAN relaxation (5 atoms, 147 k-points, 6 steps): 7 s on 4 vCPUs (AMD EPYC).", "Our DFT code, r²SCAN single point with band energies, 2 runs (5 atoms, 147 k-points): 3 s (bands at 11 k-points) and 6 s (bands at 87 k-points) on 4 vCPUs (AMD EPYC).", "Our DFT code, r²SCAN+SOC single point with band energies (5 atoms, 72 k-points, bands at 9 k-points): 7 s on 4 vCPUs (AMD EPYC).", "Together these used 2.5 vCPU-minutes."]}}